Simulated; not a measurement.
{"formula": "C14H12Br2CoO6", "space_group": "C2/c", "property": "relaxed structure and formation energy", "method": {"name": "r²SCAN+rVV10", "program": "dft", "known_error": "On molecular and organic crystals with hydrogen in our tests, none with a Hubbard U, it put 14 formation energies 0.1 eV per atom below their measured enthalpies, and made volumes 5% too small, on average. Its competing phases and elements may have used any of our builds. Put on one zero, their energies agreed within 0.13 meV per atom in nine of ten, but about one magnetic run in fifty ended in another state."}, "notes": ["The hull is built from a list of measured and predicted phases of these elements, in the same method. Most of those were relaxed by a learned potential and then loosely by DFT, which in a few left the potential's cell as it was.", "In our tests the cohesive energies of 22 transition metals missed by 0.4 eV per atom on average, and a compound carries its elements' errors in proportion.", "The formation energy leaves out zero-point energy, which matters with so much hydrogen.", "The cohesive energy is relative to free atoms, and not to free molecules.", "An organic compound can lie far above the hull and still keep, since its bonds change only over high barriers.", "The groups are judged by their atoms' distances, and leave out bonds to metals.", "A label such as H1 counts that element's sites, in the structure's order.", "Our list of phases has no other structure of this formula, so none was compared.", "Without a U, the gap in r²SCAN+rVV10 of a compound with moments on an open d shell can be several times too narrow.", "r²SCAN+rVV10 can choose the wrong magnetic order, or give one to a crystal that really has none."], "caution": "Some of these results are doubtful; see the notes after them.", "values": {"formation_energy_eV_per_atom": -0.364, "energy_above_hull_meV_per_atom": 250, "cohesive_energy_eV_per_atom": 4.96, "band_gap_eV": 1.42, "gap_is_direct": true, "least_direct_gap_eV": 1.42, "density_g_per_cm3": 2.19, "volume_Å3_per_atom": 10.72, "magnetic_order": "ferromagnetic", "kind_of_order_is_decided_in_this_method": false, "net_moment_μB_per_formula_unit": 3.0, "covalent_groups_of_non_metals_per_formula_unit": {"H2O": 2, "C7H4BrO2": 2}, "dimensions_of_bonding": 0, "is_polar": false, "nearest_neighbours_Å": {"H–O": 0.98, "H–C": 1.08, "C–O": 1.25, "C–C": 1.37, "C–Br": 1.9, "Co–O": 2.01}, "neighbours": {"Co": "6 O (2 at 2.01, 2 at 2.06 and 2 at 2.13 Å) [CoO₆ octahedron, angles 85 to 95°]", "H1": "1 O at 0.98 Å, facing 1 O at 1.88 Å (O–H···O 143°)", "H2": "1 O at 0.99 Å, facing 1 O at 1.70 Å (O–H···O 163°)", "H3, H4, H5 and H6": "1 C at 1.08 to 1.10 Å", "C1": "1 H at 1.10 Å, 1 O at 1.25 Å and 1 C at 1.43 Å (O–C–C 127°)", "C2": "1 O at 1.30 Å and 2 C at 1.42 and 1.43 Å", "C3": "3 C (1 at 1.41 and 2 at 1.43 Å)", "C4, C5 and C6": "1 H at 1.08 to 1.09 Å and 2 C at 1.37 to 1.42 Å (C–C–C 120 to 122°)", "C7": "2 C at 1.37 and 1.40 Å (121° apart) and 1 Br at 1.90 Å", "O1": "2 H at 0.98 and 0.99 Å (100° apart) and 1 Co at 2.13 Å", "O2 and O3": "1 C at 1.25 to 1.30 Å and 1 Co at 2.01 to 2.06 Å (C–O–Co 126 to 129°)", "Br": "1 C at 1.90 Å"}, "lowest_mixture_of_other_formulas": [{"formula": "CoBr2·6H2O", "space_group": "C2/m", "share_of_atoms": 0.6, "formation_energy_eV_per_atom": -1.022, "structure_is_from": "the Materials Project"}, {"formula": "C", "share_of_atoms": 0.4}], "energy_above_that_mixture_meV_per_atom": 250}, "structure": {"cell": {"a": 29.37, "b": 4.564, "c": 11.573, "beta": 104.75}, "sites": [["Co", "4a", 0, 0, 0], ["H", "8f", -0.0018, 0.4193, 0.1522], ["H", "8f", 0.0434, 0.4561, 0.1149], ["H", "8f", 0.0746, 0.2429, 0.775], ["H", "8f", 0.1303, 0.433, 0.1403], ["H", "8f", 0.1395, 0.014, 0.2783], ["H", "8f", 0.1975, 0.3573, 0.0518], ["C", "8f", 0.0664, 0.1299, 0.8511], ["C", "8f", 0.095, 0.254, 0.5093], ["C", "8f", 0.0986, 0.0942, 0.4056], ["C", "8f", 0.1322, 0.4482, 0.5605], ["C", "8f", 0.1373, 0.1406, 0.3562], ["C", "8f", 0.1697, 0.4907, 0.5112], ["C", "8f", 0.1718, 0.3376, 0.4076], ["O", "8f", 0.0248, 0.3027, 0.1425], ["O", "8f", 0.031, 0.2126, 0.883], ["O", "8f", 0.0599, 0.2284, 0.5579], ["Br", "8f", 0.2233, 0.406, 0.3397]], "relaxed_in": "r²SCAN+rVV10", "before_relaxation": {"source": "a measured one from the Crystallography Open Database", "space_group": "C2/c", "cell": {"a": 29.527, "b": 4.741, "c": 11.631, "beta": 103.16}, "sites": [["Co", "4a", 0, 0, 0], ["H", "8f", 0.0003, 0.3971, 0.149], ["H", "8f", 0.0416, 0.4195, 0.1135], ["H", "8f", 0.0763, 0.2157, 0.7907], ["H", "8f", 0.128, 0.461, 0.1266], ["H", "8f", 0.1419, 0.0447, 0.2928], ["H", "8f", 0.1908, 0.3906, 0.0463], ["C", "8f", 0.0687, 0.1242, 0.8544], ["C", "8f", 0.0946, 0.2474, 0.5103], ["C", "8f", 0.0999, 0.0949, 0.4087], ["C", "8f", 0.1301, 0.439, 0.5592], ["C", "8f", 0.1387, 0.1447, 0.3593], ["C", "8f", 0.1677, 0.4831, 0.511], ["C", "8f", 0.1715, 0.3393, 0.4089], ["O", "8f", 0.0235, 0.3049, 0.1373], ["O", "8f", 0.0332, 0.2051, 0.8818], ["O", "8f", 0.0589, 0.2221, 0.5574], ["Br", "8f", 0.2229, 0.4122, 0.3412]]}}, "measured": ["Measured at an unlisted temperature: a = 29.527 Å, b = 4.741 Å, c = 11.631 Å and β = 103.16° (Xiao and Zhang, Acta Crystallographica E, 2008; COD 2219647). The relaxed volume is 5.4% smaller. In the measured cell, the relaxed fractional coordinates put every atom but H within 0.08 Å of its measured place, and every H within 0.25 Å. A measured place of H is often rough, above all where it was found with X-rays, which hardly see H and put it too near the atom that it is bonded to."], "notes_on_the_results": {"notes": ["DFT reaches this structure both by itself and after a learned potential has taken the relaxation's first steps. No distortion of lower symmetry was looked for, except any that an order of spins or orbitals brings, so the crystal may be unstable against one.", "Another state ties with parallel spins, which are shown by convention.", "The lowest orders that were compared lie within 1 meV per magnetic atom of each other, so in this method the crystal would order only below about 10 K, if at all, unless other pairs of spins couple more strongly.", "Its volume ends 5% smaller than in the measured structure from which it began. The calculation leaves out thermal and zero-point expansion.", "The strongest bonds, judged by their lengths, form separate CoH₁₂C₁₄O₆Br₂ groups, and the shortest contact between those is H–O at 1.70 Å. Between atoms other than H it is O–O at 2.67 Å.", "The formation energy is relative to ferromagnetic fcc Co (lower in r²SCAN+rVV10 than its usual form), H₂ molecules, graphite, O₂ molecules and solid Br₂.", "The magnetic order is undecided, since the lowest states are too close to rank with confidence.", "The band gap is direct, at Γ. Both edges of the gap belong to the minority spin."]}, "run_times": {"relaxation_and_ground_state": ["The learned potential PET-OMat, first guess at the structure, which DFT may not use (70 atoms): 21 s on 4 vCPUs (Intel Xeon).", "r²SCAN+rVV10 single point, 14 runs: from 7 s (70 atoms, 10 k-points, light settings) to 92 s (70 atoms, 20 k-points, spin-polarised, light settings) on 16 vCPUs, summing to 8.8 min.", "r²SCAN+rVV10 relaxation, 6 runs (spin-polarised): from 30 s (70 atoms, 15 k-points, 2 steps) to 3.0 min (140 atoms, 40 k-points, 2 steps) on 16 vCPUs (Intel Xeon), summing to 8.7 min.", "r²SCAN+rVV10 single point with band energies, 2 runs (70 atoms, 80 k-points, spin-polarised): 73 s (bands at 41 k-points) and 1.7 min (bands at 5 k-points) on 16 vCPUs.", "Together these used 5.5 vCPU-hours."]}}